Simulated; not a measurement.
{"series": "CH3CH2CH2C* → CH3CH2CHC* + H*, on the clean faces of conductors", "what_changes": "the face", "about": "These values are gathered from the members' own records, and the series may have further members that aren't given here. A pair of members is compared in the methods that have both. The methods disagree on it if two put it in opposite orders, each by more than any stated margin, and it's otherwise too close to tell if one is within that margin. Signs are counted likewise. A percentage is null where the mean size is within the margin. Agreement between methods doesn't show that they're right.", "quantities": [{"quantity": "the reaction's energy, in eV", "methods_and_checks": ["Plane-wave PAW DFT. rev-vdW-DF2 made the structures and vibrations, from starts that learned potentials proposed, and r²SCAN+rVV10, optB88-vdW and RPBE are single points on those structures. optB88-vdW is close kin to rev-vdW-DF2, so their agreement shows little, and RPBE has no dispersion, so it binds large fragments too weakly. A star marks what is adsorbed. Each fragment is alone in its cell on a clean face, where a film that grows is crowded and rough. Energies are electronic, with no zero-point energy unless they say so. Against 9 binding energies of H, O and small molecules on Ru, Rh and Ir, derived from measurements, the mean absolute error was 0.33 eV (29% of the mean size) in rev-vdW-DF2, 0.49 (43%) in r²SCAN+rVV10, 0.33 (29%) in optB88-vdW and 0.29 (25%) in RPBE. In rev-vdW-DF2, all of them were too strong. RPBE's error is mostly that of NH₃ and two alkanes, which it binds too weakly or not at all. In rev-vdW-DF2, 7 differences between them of over 0.2 eV (0.61 on average) were 25% off, and 100% had the right sign. So rev-vdW-DF2 missed our pass mark (0.2 eV and 25%, with differences under 50% off and 85% right in sign). Trends between faces are barely tested. No measured case had a halogen, a precursor or a large ligand, or was on Mo or a compound."], "members": [{"member": "Al₃Sc(111)", "rev-vdW-DF2": -0.26, "r²SCAN+rVV10": -0.32, "optB88-vdW": -0.28, "RPBE": -0.26}, {"member": "Al₃Ti(110)", "rev-vdW-DF2": 0.26, "r²SCAN+rVV10": 0.26, "optB88-vdW": 0.28, "RPBE": 0.43}, {"member": "C49-TiSi₂(021)", "rev-vdW-DF2": 0.28, "r²SCAN+rVV10": 0.27, "optB88-vdW": 0.3, "RPBE": 0.41}, {"member": "C54-TiSi₂(111)", "rev-vdW-DF2": 0.1, "r²SCAN+rVV10": 0.11, "optB88-vdW": 0.07, "RPBE": 0.25}, {"member": "C54-TiSi₂(131)", "rev-vdW-DF2": 0.14, "r²SCAN+rVV10": 0.26, "optB88-vdW": 0.19, "RPBE": 0.21}, {"member": "Co(0001)", "rev-vdW-DF2": -0.01, "r²SCAN+rVV10": -0.14, "optB88-vdW": 0.05, "RPBE": 0.17}, {"member": "CoSi(100)", "rev-vdW-DF2": 0.38, "r²SCAN+rVV10": 0.5, "optB88-vdW": 0.41, "RPBE": 0.26}, {"member": "CoSi₂(110)", "rev-vdW-DF2": 0.4, "r²SCAN+rVV10": 0.53, "optB88-vdW": 0.27, "RPBE": 0.36}, {"member": "CoSi₂(111)", "rev-vdW-DF2": -0.1, "r²SCAN+rVV10": -0.16, "optB88-vdW": -0.09, "RPBE": -0.06}, {"member": "CsCl-type RuSi(110)", "rev-vdW-DF2": -0.09, "r²SCAN+rVV10": -0.13, "optB88-vdW": -0.04, "RPBE": 0.17}, {"member": "HfSi(210)", "rev-vdW-DF2": 0.15, "r²SCAN+rVV10": 0.19, "optB88-vdW": 0.15, "RPBE": 0.32}, {"member": "Ir(100)", "rev-vdW-DF2": -0.1, "r²SCAN+rVV10": -0.18, "optB88-vdW": -0.03, "RPBE": 0.04}, {"member": "Ir(111)", "rev-vdW-DF2": -0.01, "r²SCAN+rVV10": -0.13, "optB88-vdW": 0.05, "RPBE": 0.3}, {"member": "Ir(211)", "rev-vdW-DF2": -0.31, "r²SCAN+rVV10": -0.43, "optB88-vdW": -0.25, "RPBE": -0.18}, {"member": "IrAl(110)", "rev-vdW-DF2": -0.15, "r²SCAN+rVV10": -0.17, "optB88-vdW": -0.14, "RPBE": 0.0}, {"member": "Mo(110)", "rev-vdW-DF2": -0.22, "r²SCAN+rVV10": -0.26, "optB88-vdW": -0.15, "RPBE": -0.03}, {"member": "Mo₃Si(110)", "rev-vdW-DF2": 0.18, "r²SCAN+rVV10": 0.18, "optB88-vdW": 0.24, "RPBE": 0.37}, {"member": "NbSi₂(10-12)", "rev-vdW-DF2": -0.07, "r²SCAN+rVV10": -0.06, "optB88-vdW": -0.01, "RPBE": 0.23}, {"member": "Ni(111)", "rev-vdW-DF2": 0.06, "r²SCAN+rVV10": -0.03, "optB88-vdW": 0.11, "RPBE": 0.25}, {"member": "NiAl(110)", "rev-vdW-DF2": 0.13, "r²SCAN+rVV10": 0.01, "optB88-vdW": 0.21, "RPBE": 0.34}, {"member": "NiSi(010)", "rev-vdW-DF2": -0.2, "r²SCAN+rVV10": -0.34, "optB88-vdW": -0.18, "RPBE": -0.06}, {"member": "NiSi(111)", "rev-vdW-DF2": -0.32, "r²SCAN+rVV10": -0.5, "optB88-vdW": -0.32, "RPBE": -0.19}, {"member": "Ni₂Al₃(10-11)", "rev-vdW-DF2": 0.26, "r²SCAN+rVV10": 0.31, "optB88-vdW": 0.21, "RPBE": 0.36}, {"member": "Pt(111)", "rev-vdW-DF2": 0.13, "r²SCAN+rVV10": -0.03, "optB88-vdW": 0.25, "RPBE": 0.39}, {"member": "Rh(100)", "rev-vdW-DF2": 0.0, "r²SCAN+rVV10": -0.06, "optB88-vdW": 0.05, "RPBE": 0.12}, {"member": "Rh(111)", "rev-vdW-DF2": 0.04, "r²SCAN+rVV10": -0.04, "optB88-vdW": 0.12, "RPBE": 0.22}, {"member": "Rh(211)", "rev-vdW-DF2": -0.13, "r²SCAN+rVV10": -0.16, "optB88-vdW": -0.11, "RPBE": -0.13}, {"member": "RhAl(110)", "rev-vdW-DF2": -0.2, "r²SCAN+rVV10": -0.23, "optB88-vdW": -0.19, "RPBE": 0.0}, {"member": "Ru(0001)", "rev-vdW-DF2": -0.26, "r²SCAN+rVV10": -0.34, "optB88-vdW": -0.17, "RPBE": -0.08}, {"member": "Ru(10-11)", "rev-vdW-DF2": -0.06, "r²SCAN+rVV10": -0.1, "optB88-vdW": 0.0, "RPBE": 0.02}, {"member": "Ru(10-15)", "rev-vdW-DF2": -0.35, "r²SCAN+rVV10": -0.38, "optB88-vdW": -0.31, "RPBE": -0.34}, {"member": "RuAl(100)", "rev-vdW-DF2": 0.09, "r²SCAN+rVV10": 0.14, "optB88-vdW": 0.05, "RPBE": 0.06}, {"member": "RuAl(110)", "rev-vdW-DF2": 0.0, "r²SCAN+rVV10": -0.04, "optB88-vdW": 0.07, "RPBE": 0.09}, {"member": "ScSi(010)", "rev-vdW-DF2": -0.02, "r²SCAN+rVV10": -0.06, "optB88-vdW": -0.07, "RPBE": -0.01}, {"member": "TiN(100)", "rev-vdW-DF2": 0.53, "r²SCAN+rVV10": 0.48, "optB88-vdW": 0.47, "RPBE": 0.5}, {"member": "TiSi(210)", "rev-vdW-DF2": 0.26, "r²SCAN+rVV10": 0.33, "optB88-vdW": 0.26, "RPBE": 0.46}, {"member": "W(110)", "rev-vdW-DF2": -0.17, "r²SCAN+rVV10": -0.28, "optB88-vdW": -0.07, "RPBE": 0.0}, {"member": "ZrSi₂(021)", "rev-vdW-DF2": 0.07, "r²SCAN+rVV10": 0.13, "optB88-vdW": 0.05, "RPBE": 0.33}, {"member": "hexagonal MoSi₂(10-11)", "rev-vdW-DF2": -0.17, "r²SCAN+rVV10": -0.27, "optB88-vdW": -0.13, "RPBE": -0.03}, {"member": "tetragonal MoSi₂(110)", "rev-vdW-DF2": 0.42, "r²SCAN+rVV10": 0.6, "optB88-vdW": 0.41, "RPBE": 0.34}, {"member": "tetragonal WSi₂(112)", "rev-vdW-DF2": 0.12, "r²SCAN+rVV10": 0.05, "optB88-vdW": 0.14, "RPBE": 0.25}, {"member": "γ-TiAl(110)", "rev-vdW-DF2": -0.05, "r²SCAN+rVV10": -0.02, "optB88-vdW": -0.05, "RPBE": 0.09}, {"member": "η₂-CuAl(001)", "rev-vdW-DF2": 0.53, "r²SCAN+rVV10": 0.59, "optB88-vdW": 0.47, "RPBE": 0.64}, {"member": "θ-CuAl₂(001)", "rev-vdW-DF2": 0.63, "r²SCAN+rVV10": 0.65, "optB88-vdW": 0.6, "RPBE": 0.67}, {"member": "θ-CuAl₂(101)", "rev-vdW-DF2": 0.0, "r²SCAN+rVV10": -0.04, "optB88-vdW": -0.02, "RPBE": 0.06}], "agreement": {"margin": 0.05, "all methods but RPBE": {"on_each_member's_sign": {"agree": 27, "disagree": 0, "too_close_to_tell": 18}, "on_each_pair's_order": {"agree": 759, "disagree": 27, "too_close_to_tell": 204}}, "all methods": {"on_each_member's_sign": {"agree": 22, "disagree": 5, "too_close_to_tell": 18}, "on_each_pair's_order": {"agree": 683, "disagree": 73, "too_close_to_tell": 234}}, "r²SCAN+rVV10 against rev-vdW-DF2": {"on_each_member's_sign": {"agree": 33, "disagree": 0, "too_close_to_tell": 12}, "on_each_pair's_order": {"agree": 813, "disagree": 5, "too_close_to_tell": 172}, "mean_difference": -0.0271, "mean_absolute_difference_as_percent_of_the_mean_size": 37.1, "mean_absolute_difference_in_changes_between_members_as_percent_of_their_mean_size": 33.5}, "optB88-vdW against rev-vdW-DF2": {"on_each_member's_sign": {"agree": 31, "disagree": 0, "too_close_to_tell": 14}, "on_each_pair's_order": {"agree": 813, "disagree": 0, "too_close_to_tell": 177}, "mean_difference": 0.0213, "mean_absolute_difference_as_percent_of_the_mean_size": 23.8, "mean_absolute_difference_in_changes_between_members_as_percent_of_their_mean_size": 20.9}, "RPBE against rev-vdW-DF2": {"on_each_member's_sign": {"agree": 28, "disagree": 2, "too_close_to_tell": 15}, "on_each_pair's_order": {"agree": 751, "disagree": 34, "too_close_to_tell": 205}, "mean_difference": 0.121, "mean_absolute_difference_as_percent_of_the_mean_size": 71.7, "mean_absolute_difference_in_changes_between_members_as_percent_of_their_mean_size": 41.1}}}, {"quantity": "the barrier, as the rise from the reactants to the highest of them, the top and the products, in eV", "methods_and_checks": ["Plane-wave PAW DFT. rev-vdW-DF2 made the structures and vibrations, from starts that learned potentials proposed, and r²SCAN+rVV10, optB88-vdW and RPBE are single points on those structures. optB88-vdW is close kin to rev-vdW-DF2, so their agreement shows little, and RPBE has no dispersion, so it binds large fragments too weakly. A star marks what is adsorbed. Each fragment is alone in its cell on a clean face, where a film that grows is crowded and rough. Energies are electronic, with no zero-point energy unless they say so. Against 15 barriers of small molecules on Ru, Rh, Ir and NiAl, derived from measurements (three are those of functionals that match molecular beams, one of them RPBE), the mean absolute error was 0.41 eV (46% of the mean size) in rev-vdW-DF2, 0.50 (55%) in r²SCAN+rVV10, 0.35 (39%) in optB88-vdW and 0.16 (18%) in RPBE. On average rev-vdW-DF2 put the 7 from the gas 0.56 eV (77%) too low, the 5 splittings on the surface 0.29 eV (31%) too low and the 3 recombinations 0.28 eV (22%) too high. In rev-vdW-DF2, 29 differences between them of over 0.2 eV (0.87 on average) were 58% off, and 86% had the right sign. So rev-vdW-DF2 missed our pass mark (0.2 eV and 25%, with differences under 50% off and 85% right in sign). RPBE met it. Trends between faces are barely tested. No measured case had a halogen, a precursor or a large ligand, or was on Mo or a silicide."], "members": [{"member": "Al₃Sc(111)", "rev-vdW-DF2": 0.54, "r²SCAN+rVV10": 0.56, "optB88-vdW": 0.57, "RPBE": 0.62}, {"member": "Al₃Ti(110)", "rev-vdW-DF2": 0.58, "r²SCAN+rVV10": 0.56, "optB88-vdW": 0.6, "RPBE": 0.75}, {"member": "C49-TiSi₂(021)", "rev-vdW-DF2": 0.98, "r²SCAN+rVV10": 1.12, "optB88-vdW": 1.03, "RPBE": 1.26}, {"member": "C54-TiSi₂(111)", "rev-vdW-DF2": 0.68, "r²SCAN+rVV10": 0.76, "optB88-vdW": 0.65, "RPBE": 0.81}, {"member": "C54-TiSi₂(131)", "rev-vdW-DF2": 0.69, "r²SCAN+rVV10": 0.79, "optB88-vdW": 0.77, "RPBE": 0.56}, {"member": "Co(0001)", "rev-vdW-DF2": 0.53, "r²SCAN+rVV10": 0.51, "optB88-vdW": 0.62, "RPBE": 0.72}, {"member": "CoSi(100)", "rev-vdW-DF2": 0.73, "r²SCAN+rVV10": 0.75, "optB88-vdW": 0.81, "RPBE": 0.59}, {"member": "CoSi₂(110)", "rev-vdW-DF2": 0.84, "r²SCAN+rVV10": 0.86, "optB88-vdW": 0.9, "RPBE": 1.02}, {"member": "CoSi₂(111)", "rev-vdW-DF2": 0.79, "r²SCAN+rVV10": 0.84, "optB88-vdW": 0.81, "RPBE": 0.82}, {"member": "CsCl-type RuSi(110)", "rev-vdW-DF2": 0.32, "r²SCAN+rVV10": 0.28, "optB88-vdW": 0.4, "RPBE": 0.53}, {"member": "HfSi(210)", "rev-vdW-DF2": 0.54, "r²SCAN+rVV10": 0.6, "optB88-vdW": 0.59, "RPBE": 0.62}, {"member": "Ir(100)", "rev-vdW-DF2": 0.64, "r²SCAN+rVV10": 0.62, "optB88-vdW": 0.71, "RPBE": 0.69}, {"member": "Ir(111)", "rev-vdW-DF2": 0.72, "r²SCAN+rVV10": 0.64, "optB88-vdW": 0.81, "RPBE": 0.98}, {"member": "Ir(211)", "rev-vdW-DF2": 0.45, "r²SCAN+rVV10": 0.38, "optB88-vdW": 0.52, "RPBE": 0.54}, {"member": "IrAl(110)", "rev-vdW-DF2": 0.67, "r²SCAN+rVV10": 0.66, "optB88-vdW": 0.69, "RPBE": 0.95}, {"member": "Mo(110)", "rev-vdW-DF2": 0.38, "r²SCAN+rVV10": 0.41, "optB88-vdW": 0.43, "RPBE": 0.48}, {"member": "Mo₃Si(110)", "rev-vdW-DF2": 0.46, "r²SCAN+rVV10": 0.46, "optB88-vdW": 0.52, "RPBE": 0.62}, {"member": "NbSi₂(10-12)", "rev-vdW-DF2": 0.79, "r²SCAN+rVV10": 0.87, "optB88-vdW": 0.86, "RPBE": 1.1}, {"member": "Ni(111)", "rev-vdW-DF2": 0.76, "r²SCAN+rVV10": 0.69, "optB88-vdW": 0.85, "RPBE": 0.95}, {"member": "NiAl(110)", "rev-vdW-DF2": 0.73, "r²SCAN+rVV10": 0.66, "optB88-vdW": 0.82, "RPBE": 0.93}, {"member": "NiSi(010)", "rev-vdW-DF2": 0.57, "r²SCAN+rVV10": 0.57, "optB88-vdW": 0.66, "RPBE": 0.7}, {"member": "NiSi(111)", "rev-vdW-DF2": 0.72, "r²SCAN+rVV10": 0.65, "optB88-vdW": 0.75, "RPBE": 0.86}, {"member": "Ni₂Al₃(10-11)", "rev-vdW-DF2": 1.1, "r²SCAN+rVV10": 1.18, "optB88-vdW": 1.09, "RPBE": 1.2}, {"member": "Pt(111)", "rev-vdW-DF2": 0.91, "r²SCAN+rVV10": 0.82, "optB88-vdW": 1.02, "RPBE": 1.11}, {"member": "Rh(100)", "rev-vdW-DF2": 0.59, "r²SCAN+rVV10": 0.58, "optB88-vdW": 0.66, "RPBE": 0.63}, {"member": "Rh(111)", "rev-vdW-DF2": 0.71, "r²SCAN+rVV10": 0.68, "optB88-vdW": 0.8, "RPBE": 0.84}, {"member": "Rh(211)", "rev-vdW-DF2": 0.55, "r²SCAN+rVV10": 0.58, "optB88-vdW": 0.56, "RPBE": 0.39}, {"member": "RhAl(110)", "rev-vdW-DF2": 0.48, "r²SCAN+rVV10": 0.46, "optB88-vdW": 0.49, "RPBE": 0.81}, {"member": "Ru(0001)", "rev-vdW-DF2": 0.32, "r²SCAN+rVV10": 0.29, "optB88-vdW": 0.42, "RPBE": 0.43}, {"member": "Ru(10-11)", "rev-vdW-DF2": 0.51, "r²SCAN+rVV10": 0.53, "optB88-vdW": 0.58, "RPBE": 0.55}, {"member": "Ru(10-15)", "rev-vdW-DF2": 0.43, "r²SCAN+rVV10": 0.43, "optB88-vdW": 0.5, "RPBE": 0.46}, {"member": "RuAl(100)", "rev-vdW-DF2": 0.56, "r²SCAN+rVV10": 0.62, "optB88-vdW": 0.54, "RPBE": 0.67}, {"member": "RuAl(110)", "rev-vdW-DF2": 0.51, "r²SCAN+rVV10": 0.52, "optB88-vdW": 0.6, "RPBE": 0.59}, {"member": "ScSi(010)", "rev-vdW-DF2": 0.73, "r²SCAN+rVV10": 0.74, "optB88-vdW": 0.7, "RPBE": 0.75}, {"member": "TiN(100)", "rev-vdW-DF2": 0.94, "r²SCAN+rVV10": 0.96, "optB88-vdW": 0.92, "RPBE": 1.02}, {"member": "TiSi(210)", "rev-vdW-DF2": 0.59, "r²SCAN+rVV10": 0.66, "optB88-vdW": 0.64, "RPBE": 0.69}, {"member": "W(110)", "rev-vdW-DF2": 0.43, "r²SCAN+rVV10": 0.45, "optB88-vdW": 0.49, "RPBE": 0.53}, {"member": "ZrSi₂(021)", "rev-vdW-DF2": 0.74, "r²SCAN+rVV10": 0.86, "optB88-vdW": 0.77, "RPBE": 1.01}, {"member": "hexagonal MoSi₂(10-11)", "rev-vdW-DF2": 0.36, "r²SCAN+rVV10": 0.29, "optB88-vdW": 0.42, "RPBE": 0.54}, {"member": "tetragonal MoSi₂(110)", "rev-vdW-DF2": 0.64, "r²SCAN+rVV10": 0.8, "optB88-vdW": 0.69, "RPBE": 0.56}, {"member": "tetragonal WSi₂(112)", "rev-vdW-DF2": 1.1, "r²SCAN+rVV10": 1.17, "optB88-vdW": 1.12, "RPBE": 1.13}, {"member": "γ-TiAl(110)", "rev-vdW-DF2": 0.87, "r²SCAN+rVV10": 0.93, "optB88-vdW": 0.94, "RPBE": 1.1}, {"member": "η₂-CuAl(001)", "rev-vdW-DF2": 1.12, "r²SCAN+rVV10": 1.14, "optB88-vdW": 1.12, "RPBE": 1.14}, {"member": "θ-CuAl₂(001)", "note": "The top moves distant atoms of the slab by up to 0.46 Å, so its energy may include a change of the face itself.", "rev-vdW-DF2": 1.15, "r²SCAN+rVV10": 1.25, "optB88-vdW": 1.13, "RPBE": 1.25}, {"member": "θ-CuAl₂(101)", "rev-vdW-DF2": 0.94, "r²SCAN+rVV10": 0.82, "optB88-vdW": 1.0, "RPBE": 1.03}], "agreement": {"margin": 0.05, "all methods but RPBE": {"on_each_member's_sign": {"agree": 45, "disagree": 0}, "on_each_pair's_order": {"agree": 751, "disagree": 25, "too_close_to_tell": 214}}, "all methods": {"on_each_member's_sign": {"agree": 45, "disagree": 0}, "on_each_pair's_order": {"agree": 650, "disagree": 115, "too_close_to_tell": 225}}, "r²SCAN+rVV10 against rev-vdW-DF2": {"on_each_member's_sign": {"agree": 45, "disagree": 0}, "on_each_pair's_order": {"agree": 788, "disagree": 9, "too_close_to_tell": 193}, "mean_difference": 0.0136, "mean_absolute_difference_as_percent_of_the_mean_size": 7.5, "mean_absolute_difference_in_changes_between_members_as_percent_of_their_mean_size": 29.4}, "optB88-vdW against rev-vdW-DF2": {"on_each_member's_sign": {"agree": 45, "disagree": 0}, "on_each_pair's_order": {"agree": 801, "disagree": 0, "too_close_to_tell": 189}, "mean_difference": 0.0484, "mean_absolute_difference_as_percent_of_the_mean_size": 8.0, "mean_absolute_difference_in_changes_between_members_as_percent_of_their_mean_size": 17.6}, "RPBE against rev-vdW-DF2": {"on_each_member's_sign": {"agree": 45, "disagree": 0}, "on_each_pair's_order": {"agree": 715, "disagree": 58, "too_close_to_tell": 217}, "mean_difference": 0.114, "mean_absolute_difference_as_percent_of_the_mean_size": 20.3, "mean_absolute_difference_in_changes_between_members_as_percent_of_their_mean_size": 50.4}}}]}